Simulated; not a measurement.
{"material": "amorphous As₃₆Ge₁₂Te₅₂", "family": "chalcogenide glasses", "design": {"Ge": 12, "As": 36, "Sb": 0, "Si": 0, "Ga": 0, "chalcogens": {"Te": 100}}, "nominal_atomic_percent": {"As": 36, "Ge": 12, "Te": 52.0}, "method": "A learned potential (a NEP fitted to r²SCAN-D3) cooled 16 melts of about 400 atoms from 1400 K at 0.5 K/ps in LAMMPS. The melts were cooled under 0.1 GPa, which was then released. The densities and neighbours are the potential's, at 300 K, over the 16 that stayed amorphous. The mean coordination counts an atom's neighbours, which lie within 1.18 times the sum of the covalent radii. The neighbours are counted in the same way. The rest are means over small cells, which the potential quenched faster. r²SCAN-D3 in the DFT code relaxed the atoms without spin, in a cell whose volume the potential had set, and HSE06 was run on the result. A gap lies between a cell's highest filled and lowest empty levels at Γ. The gap without tail states leaves about four orbitals per hundred atoms out of each band. The formation energy is from the elements' crystals, with no correction. The quench is many orders of magnitude faster than any real melt's, and the glass has no hydrogen or pores, so a deposited film may be denser or lighter. This composition may crystallise or unmix when it is really melted. In tests r²SCAN-D3 lowered the potential's resting cells by 20 to 75 meV/atom, so the potential's structures are approximate.", "check_against_measurements": {"summary": "This method's density was compared with 44 bulk chalcogenide glasses. It was 5% low on average and 12% low at worst, and a change between any two was off by 4.4% (root mean square). Between like glasses of one series it did no better than keeping the volume of an atom constant. The error follows the composition, for a reason that is unchecked. Ge–As–Se glasses with at most 25% Ge and at least 60% Se were 6 to 10% too light and GeS₂ 12%, while selenides with 33 to 40% Ge were within 2%, glasses with Ga within about 3%, and tellurides 0 to 5% too light. The number density is the same quantity over the known mean mass, so it has the same errors. No deposited film was compared, and nor was any gap, formation energy or coordination number.", "properties": {"density": {"bar": "met", "least_change_taken_as_resolved": "13%"}, "number density": {"bar": "met", "least_change_taken_as_resolved": "13%"}}}, "density_g_per_cm3": {"mean": 5.196, "standard_error": 0.007}, "atoms_per_nm3": {"mean": 30.667, "standard_error": 0.04}, "mean_coordination": {"mean": 2.695, "standard_error": 0.007}, "formation_energy_ev_per_atom": {"mean": 0.098, "standard_error": 0.004}, "r2scan_gap_ev": {"mean": 0.513, "standard_error": 0.073}, "r2scan_gap_without_tail_states_ev": {"mean": 1.033, "standard_error": 0.021}, "hse06_gap_ev": {"mean": 0.742, "standard_error": 0.102}, "hse06_gap_without_tail_states_ev": {"mean": 1.367, "standard_error": 0.024}, "each_glass_density_g_per_cm3": [5.192, 5.193, 5.195, 5.203, 5.188, 5.212, 5.172, 5.143, 5.2, 5.181, 5.217, 5.246, 5.224, 5.177, 5.159, 5.239], "neighbours": {"As": {"As": {"number": 1.328, "distance_angstrom": 2.511}, "Ge": {"number": 0.337, "distance_angstrom": 2.493}, "Te": {"number": 1.382, "distance_angstrom": 2.674}}, "Ge": {"As": {"number": 1.01, "distance_angstrom": 2.493}, "Ge": {"number": 0.078, "distance_angstrom": 2.516}, "Te": {"number": 2.862, "distance_angstrom": 2.646}}, "Te": {"As": {"number": 0.957, "distance_angstrom": 2.674}, "Ge": {"number": 0.66, "distance_angstrom": 2.646}, "Te": {"number": 0.544, "distance_angstrom": 2.899}}}, "small_cells": {"asked": 6, "relaxed": 6, "with_hse06": 6, "whose_relaxation_ended_early": 0, "with_crystalline_order": 0}, "run_times": ["a learned potential's quench at 0.5 K/ps in LAMMPS, 4 melts to a run, 4 runs (400 atoms): 4,924 to 5,473 s each on 4 vCPUs (AMD EPYC, Intel Xeon).", "a learned potential's quench of 6 small cells in LAMMPS (83 atoms): 211 s on 4 vCPUs (AMD EPYC).", "r²SCAN-D3 relaxation, 6 runs (77 to 83 atoms): 153 to 334 s each on 16 vCPUs (AMD EPYC, Intel Xeon).", "r²SCAN-D3 single point, 6 runs (77 to 83 atoms): 8 to 27 s each on 16 vCPUs (AMD EPYC, Intel Xeon).", "HSE06 single point, 6 runs (77 to 83 atoms): 36 to 76 s each on 16 vCPUs (AMD EPYC, Intel Xeon)."]}